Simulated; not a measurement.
{"formula": "ErCu4Ag", "space_group": "F-43m", "property": "optical response and colour of a metal", "method": {"name": "r²SCAN", "program": "our DFT code", "known_error": "In our tests on 21 metals, its reflectance near 633 nm missed the measured one by 4 percentage points in the median, but by 19 to 28 in copper, TiN and AuAl₂, and in an earlier test by 38 in VN."}, "notes": ["The spectrum is that of independent particles, without local fields or spin–orbit coupling. The free electrons' damping isn't calculated, but taken as 0.1 eV. The transitions between bands are smeared by 0.1 eV, and their lifetimes, which would smooth peaks and dips, are left out.", "A reflectance is a flat surface's at normal incidence, and the colour is that of its mirror reflection in daylight. They and ε are means over polarisations. The film is free-standing and has that mean ε, and the sunlight is AM1.5G. The sphere is far smaller than the wavelength, and a value for a range is a mean over photon energy. The dip is the lowest clear local minimum from 390 to 750 nm, and its place is only rough.", "r²SCAN puts the filled d bands of Cu too high, so any transitions from them begin too low, in a true metal by some tenths of an eV. The 4f electrons of Er are held in the core, so every transition from or to them is missing.", "The lowest plasmon is taken as the first energy at which ε₁ rises through zero with an ε₂ under 2, or under 5 if that zero is sharp. The strongest peak of energy loss can lie far higher. Over 8 eV ε₁ often grazes zero, so the plasmon can be many eV wide, and another zero could have counted. Its energy hasn't been tested against measurement.", "The remaining notes are on the crystal's structure and ground state.", "Er is calculated as trivalent, with its 4f electrons held in the core, so their moment and levels are left out. Its PAW file is pslibrary's, regenerated with an added f projector that was set by agreement with VASP."], "structure": {"cell": {"a": 7.041}, "sites": [["Er", "4a", 0, 0, 0], ["Cu", "16e", 0.6241, 0.6241, 0.6241], ["Ag", "4c", 0.25, 0.25, 0.25]], "relaxed_in": "r²SCAN", "starting_structure": "a calculated one from the Materials Project"}, "values": {"unscreened_plasma_energy_of_free_electrons_eV": 3.88, "lowest_plasmon_eV": 10.24, "interband_onset_eV": null, "reflectance_percent": {"450 nm": 54, "550 nm": 63, "633 nm": 57, "650 nm": 55}, "permittivity_at_633_nm": {"ε1": -1.5, "ε2": 22}, "dip_in_reflectance": {"wavelength_nm": 740, "reflectance_percent": 47}, "interband_ε2": {"0.5 eV": 157, "0.75 eV": 55, "1 eV": 20, "1.25 eV": 10, "1.5 eV": 11, "2 eV": 22, "3 eV": 8.8, "5 eV": 5.2}, "plasmonic_quality_−ε1/ε2_at_633_nm": 0.07, "colour_CIELAB": {"L*": 82, "a*": -5, "b*": 6, "C*": 8}, "sunlight_absorbed_by_an_opaque_piece_percent": 35, "daylight_through_a_10_nm_film_percent": 24, "absorption_of_a_small_sphere_in_water_um2_per_um3": {"400 to 700 nm": 21, "700 to 1350 nm": 7.2}, "mean_interband_ε2_from_800_to_2500_nm": 37}, "ground_state": {"method": "r²SCAN", "program": "our DFT code", "energy_above_hull_meV_per_atom": 0, "magnetic_order_without_4f_moments": "none"}, "notes_on_the_results": {"notes": ["The mean ε₁ first rises through zero at 1.67 eV, but with an ε₂ of 14 that is too damped to count as a plasmon. The lowest zero that is sharp, or has little loss, is the plasmon at 10.24 eV.", "Up to 8 eV, the mean ε₂ of the transitions between bands has local peaks of 22 at 2.0 eV, 9.3 at 4.4 eV and 6.8 at 5.5 eV. It is already over 1 at 0.3 eV, the lowest energy that is looked at, so no onset is given. A clear window, in which it stays under 1 just above the plasmon, is looked for only where the plasmon lies under 5 eV.", "Between 0.5 and 5 eV, a small sphere of it in water absorbs with its most prominent peak at 4.96 eV, where its cross-section for each volume is 93 μm² per μm³ and ε is −2.0 + 5.3i. The sphere's plasmon needs ε₁ near −3.5 and a small ε₂."]}, "run_times": {"this_property": ["Our DFT code, r²SCAN single point with independent-particle optics (6 atoms, 9×9×9 k-mesh, 33 empty bands): 13 min on 4 vCPUs (AMD EPYC)."]}}